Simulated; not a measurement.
{"formula": "CoCO3", "space_group": "R-3c", "property": "formation and cohesive energy", "units": {"formation energy": "eV per atom", "cohesive energy": "eV per atom"}, "notes": ["The measured volume is a single paper's, mostly at room temperature, and other papers' can differ from it by 1 or 2%.", "These energies are for 0 K, without zero-point motion, and without spin–orbit coupling unless their method names it.", "The starting structure is a measured one from the Crystallography Open Database, with 10 atoms in the primitive cell.", "The ground states with a U are in r²SCAN+U (U = 2.3 eV on Co) and PBE+U (U = 3.32 eV on Co).", "Each ground state has the lowest of a few collinear magnetic orders, which needn't be the real crystal's.", "A method without structure_from relaxed the crystal itself. Its time sums all of its runs on this crystal, with any search of magnetic orders. A method with structure_from starts from that ground state, whose runs its time leaves out, and so does one with relaxed_again_from, which then relaxes the crystal by its own method. Runs on elements and free atoms, which many crystals share, are mostly left out too. Machines differ, so like runs' times can differ severalfold. K-points are counted before symmetry."], "caution": "Some of these results are doubtful; see the notes after them.", "calculated": {"learned potentials": [{"method": "PET-OMATPES (a learned potential that was trained on r²SCAN), at its own relaxed structure and not DFT's", "program": "UPET 0.3.1; MACE 0.3.16; ASE 3.30", "values": {"formation energy": -1.339}, "vCPU_hours": 0.33, "longest_run": "The learned potentials MACE-MPA-0, PET-MAD, PET-OMat and PET-OMATPES, relaxation in each (8 atoms): 48 s on 4 vCPUs (AMD EPYC)"}], "the local density approximation": [{"method": "LDA", "program": "our DFT code", "notes": ["The ground state's runs didn't search the filling of the open d or f shell, so a state of lower energy, perhaps with a gap, may have been missed.", "Its PAW files were made for PBE, and in tests two programs' LDA formation energies typically differed by 0.01 eV per atom, and by 0.02 in oxides."], "values": {"formation energy": -1.316}, "volume_above_measured_percent": -10.4, "magnetic_order": "antiferromagnetic", "vCPU_hours": 2.4, "longest_run": "Our DFT code, LDA relaxation (10 atoms, 480 k-points, spin-polarised, 22 steps): 2.9 min on 16 vCPUs (AMD EPYC)"}], "GGAs": [{"method": "BLYP", "program": "our DFT code", "values": {"formation energy": -1.133}, "volume_above_measured_percent": 5.5, "magnetic_order": "antiferromagnetic", "vCPU_hours": 0.25, "longest_run": "Our DFT code, BLYP single point (10 atoms, 432 k-points, spin-polarised): 27 s on 4 vCPUs (Intel Xeon)"}, {"method": "PBE", "program": "VASP 6.6.1", "values": {"formation energy": -1.088}, "volume_above_measured_percent": 1.7, "magnetic_order": "antiferromagnetic"}, {"method": "PBE", "program": "our DFT code", "values": {"formation energy": -1.086}, "volume_above_measured_percent": 1.7, "magnetic_order": "antiferromagnetic", "vCPU_hours": 0.31, "longest_run": "Our DFT code, PBE relaxation (10 atoms, 200 k-points, spin-polarised, 5 steps): 53 s on 4 vCPUs (Intel Xeon)"}, {"method": "PBEsol", "program": "our DFT code", "notes": ["The ground state's runs didn't search the filling of the open d or f shell, so a state of lower energy, perhaps with a gap, may have been missed."], "values": {"formation energy": -1.124}, "volume_above_measured_percent": -4.3, "magnetic_order": "antiferromagnetic", "vCPU_hours": 3.5, "longest_run": "Our DFT code, PBEsol relaxation (20 atoms, 490 k-points, spin-polarised, 7 steps): 5.5 min on 16 vCPUs (Intel Xeon)"}, {"method": "PBEsol", "program": "VASP 6.6.1", "notes": ["The ground state's runs didn't search the filling of the open d or f shell, so a state of lower energy, perhaps with a gap, may have been missed."], "values": {"formation energy": -1.127}, "volume_above_measured_percent": -4.1, "magnetic_order": "antiferromagnetic"}, {"method": "revPBE", "program": "our DFT code", "values": {"formation energy": -0.973}, "volume_above_measured_percent": 5.4, "magnetic_order": "antiferromagnetic", "vCPU_hours": 0.32, "longest_run": "Our DFT code, revPBE single point with band energies (10 atoms, 432 k-points, bands at 63 k-points, spin-polarised): 49 s on 4 vCPUs (Intel Xeon)"}, {"method": "RPBE", "program": "our DFT code", "values": {"formation energy": -0.976}, "volume_above_measured_percent": 6.8, "magnetic_order": "antiferromagnetic", "vCPU_hours": 0.3, "longest_run": "Our DFT code, RPBE single point (10 atoms, 432 k-points, spin-polarised): 51 s on 4 vCPUs (Intel Xeon)"}], "GGAs with dispersion forces": [{"method": "BEEF-vdW", "program": "VASP 6.6.1", "values": {"formation energy": -1.126}, "volume_above_measured_percent": 4.2, "magnetic_order": "antiferromagnetic"}, {"method": "optB86b-vdW", "program": "VASP 6.6.1", "values": {"formation energy": -1.199}, "volume_above_measured_percent": -1.8, "magnetic_order": "antiferromagnetic"}, {"method": "optB88-vdW", "program": "VASP 6.6.1", "values": {"formation energy": -1.26}, "volume_above_measured_percent": -0.5, "magnetic_order": "antiferromagnetic"}, {"method": "PBE+D3", "program": "our DFT code", "caution": "Some of these results are doubtful; see the notes after them.", "values": {"formation energy": -1.125}, "volume_above_measured_percent": -0.5, "magnetic_order": "antiferromagnetic", "vCPU_hours": 0.31, "longest_run": "Our DFT code, PBE+D3 relaxation (10 atoms, 200 k-points, spin-polarised, 5 steps): 52 s on 4 vCPUs (Intel Xeon)"}, {"method": "rev-vdW-DF2", "program": "VASP 6.6.1", "values": {"formation energy": -1.186}, "volume_above_measured_percent": -1.4, "magnetic_order": "antiferromagnetic"}, {"method": "revPBE+D3", "program": "our DFT code", "caution": "Some of these results are doubtful; see the notes after them.", "values": {"formation energy": -1.053}, "volume_above_measured_percent": 0.3, "magnetic_order": "antiferromagnetic", "vCPU_hours": 0.24, "longest_run": "Our DFT code, revPBE+D3 single point (10 atoms, 448 k-points, spin-polarised): 29 s on 4 vCPUs (Intel Xeon)"}, {"method": "rVV10", "program": "VASP 6.6.1", "values": {"formation energy": -1.244}, "volume_above_measured_percent": 1.2, "magnetic_order": "antiferromagnetic"}, {"method": "vdW-DF-cx", "program": "VASP 6.6.1", "values": {"formation energy": -1.145}, "volume_above_measured_percent": -2.8, "magnetic_order": "antiferromagnetic"}, {"method": "vdW-DF2", "program": "VASP 6.6.1", "values": {"formation energy": -1.303}, "volume_above_measured_percent": 6.7, "magnetic_order": "antiferromagnetic"}, {"method": "vdW-DF3-opt2", "program": "VASP 6.6.1", "values": {"formation energy": -1.215}, "volume_above_measured_percent": -2.2, "magnetic_order": "antiferromagnetic"}, {"method": "BEEF-vdW, with its ensemble's spread", "program": "VASP 6.6.1", "relaxed_again_from": "r²SCAN+U", "magnetic_order_of_its_ground_state": "antiferromagnetic", "uncertainty_of_the_calculation": {"formation energy": 0.17}, "values": {"formation energy": -1.126}}], "meta-GGAs": [{"method": "LAK", "program": "VASP 6.6.1", "values": {"formation energy": -1.5}, "volume_above_measured_percent": 1.5, "magnetic_order": "antiferromagnetic"}, {"method": "MS2", "program": "VASP 6.6.1", "values": {"formation energy": -1.28}, "volume_above_measured_percent": -0.9, "magnetic_order": "antiferromagnetic", "notes_on_the_results": {"notes": ["Its formation energy is from ferromagnetic fcc Co (space group Fm-3m, not its usual form), graphite (space group P6_3/mmc) and O₂ molecules."]}}, {"method": "revTPSS", "program": "VASP 6.6.1", "notes": ["In our tests this functional took one or more elements, which it isn't run on, to energies that seem too low by over 0.1 eV per atom. A compound could do the same."], "values": {"formation energy": -1.115}, "volume_above_measured_percent": -0.7, "magnetic_order": "antiferromagnetic"}, {"method": "r²SCAN", "program": "our DFT code", "values": {"formation energy": -1.383, "cohesive energy": 5.56}, "volume_above_measured_percent": -1.4, "magnetic_order": "antiferromagnetic", "vCPU_hours": 0.4, "longest_run": "Our DFT code, r²SCAN single point (20 atoms, 64 k-points, spin-polarised, light settings): 38 s on 4 vCPUs (Intel Xeon)", "notes_on_the_results": {"notes": ["Its formation energy is from ferromagnetic fcc Co (space group Fm-3m, lower in r²SCAN than its usual form), graphite (space group P6_3/mmc) and O₂ molecules."]}}, {"method": "r²SCAN", "program": "VASP 6.6.1", "values": {"formation energy": -1.385, "cohesive energy": 5.53}, "volume_above_measured_percent": -1.5, "magnetic_order": "antiferromagnetic", "notes_on_the_results": {"notes": ["Its formation energy is from ferromagnetic fcc Co (space group Fm-3m, lower in r²SCAN than its usual form), graphite (space group P6_3/mmc) and O₂ molecules."]}}, {"method": "r²SCAN+D3", "program": "our DFT code", "caution": "Some of these results are doubtful; see the notes after them.", "values": {"formation energy": -1.402}, "volume_above_measured_percent": -2.3, "magnetic_order": "antiferromagnetic", "vCPU_hours": 0.34, "longest_run": "Our DFT code, r²SCAN+D3 relaxation (10 atoms, 108 k-points, spin-polarised, 5 steps): 44 s on 4 vCPUs (Intel Xeon)"}, {"method": "r²SCAN+D4", "program": "our DFT code", "values": {"formation energy": -1.411}, "volume_above_measured_percent": -2.2, "magnetic_order": "antiferromagnetic", "vCPU_hours": 0.34, "longest_run": "Our DFT code, r²SCAN+D4 single point (10 atoms, 448 k-points, spin-polarised): 54 s on 4 vCPUs (Intel Xeon)"}, {"method": "r²SCAN+rVV10", "program": "our DFT code", "values": {"formation energy": -1.426, "cohesive energy": 5.68}, "volume_above_measured_percent": -2.7, "magnetic_order": "antiferromagnetic", "vCPU_hours": 0.43, "longest_run": "Our DFT code, r²SCAN+rVV10 single point (10 atoms, 448 k-points, spin-polarised): 40 s on 4 vCPUs (Intel Xeon)", "notes_on_the_results": {"notes": ["Its formation energy is from ferromagnetic fcc Co (space group Fm-3m, lower in r²SCAN+rVV10 than its usual form), graphite (space group P6_3/mmc) and O₂ molecules."]}}], "functionals with a Hubbard U": [{"method": "PBE+U", "program": "our DFT code", "is_fitted_to_such_measurements": true, "notes": ["The reference energies of O₂, F₂, Cl₂ and each metal with a U, and most values of U, were fitted to measured formation enthalpies, which may have included this crystal's."], "values": {"formation energy": -1.581}, "volume_above_measured_percent": 3.8, "magnetic_order": "antiferromagnetic", "vCPU_hours": 1.3, "longest_run": "Our DFT code, PBE+U single point (10 atoms, 108 k-points, spin-polarised): 4.5 min on 4 vCPUs (Intel Xeon)"}, {"method": "r²SCAN+U", "program": "our DFT code", "is_fitted_to_such_measurements": true, "notes": ["The reference energies of O₂, F₂, Cl₂ and each metal with a U, and most values of U, were fitted to measured formation enthalpies, which may have included this crystal's."], "values": {"formation energy": -1.523}, "volume_above_measured_percent": -0.2, "magnetic_order": "antiferromagnetic", "vCPU_hours": 2.3, "longest_run": "Our DFT code, r²SCAN+U relaxation (10 atoms, 100 k-points, spin-polarised, 12 steps): 10 min on 4 vCPUs (Intel Xeon)"}], "hybrid functionals": [{"method": "B3LYP", "program": "our DFT code", "values": {"formation energy": -1.527}, "volume_above_measured_percent": 2.8, "magnetic_order": "antiferromagnetic", "vCPU_hours": 1.1, "longest_run": "Our DFT code, B3LYP relaxation (10 atoms, 4×4×4 k-mesh, spin-polarised, 6 steps): 48 s on 16 vCPUs (Intel Xeon)"}, {"method": "HSE06", "program": "our DFT code", "values": {"formation energy": -1.534}, "volume_above_measured_percent": 0.1, "magnetic_order": "antiferromagnetic", "vCPU_hours": 2.8, "longest_run": "Our DFT code, HSE06 relaxation (10 atoms, 4×4×4 k-mesh, spin-polarised, 4 steps): 4.9 min on 16 vCPUs (AMD EPYC)"}, {"method": "HSE06+D3", "program": "our DFT code", "caution": "Some of these results are doubtful; see the notes after them.", "values": {"formation energy": -1.557}, "volume_above_measured_percent": -1.8, "magnetic_order": "antiferromagnetic", "vCPU_hours": 3.2, "longest_run": "Our DFT code, HSE06+D3 relaxation (10 atoms, 4×4×4 k-mesh, spin-polarised, 6 steps): 4.3 min on 16 vCPUs (AMD EPYC)"}, {"method": "HSEsol", "program": "our DFT code", "values": {"formation energy": -1.571}, "volume_above_measured_percent": -3.6, "magnetic_order": "antiferromagnetic", "vCPU_hours": 1.7, "longest_run": "Our DFT code, HSEsol relaxation (10 atoms, 4×4×4 k-mesh, spin-polarised, 4 steps): 1.7 min on 16 vCPUs (Intel Xeon)"}, {"method": "PBE0", "program": "our DFT code", "values": {"formation energy": -1.542}, "volume_above_measured_percent": 0.0, "magnetic_order": "antiferromagnetic", "vCPU_hours": 0.87, "longest_run": "Our DFT code, PBE0 relaxation (10 atoms, 4×4×4 k-mesh, spin-polarised, 6 steps): 31 s on 16 vCPUs (AMD EPYC)"}, {"method": "r²SCAN0", "program": "our DFT code", "values": {"formation energy": -1.729}, "volume_above_measured_percent": -1.9, "magnetic_order": "antiferromagnetic", "vCPU_hours": 1.2, "longest_run": "Our DFT code, r²SCAN0 single point (10 atoms, 4×4×4 k-mesh, spin-polarised): 50 s on 16 vCPUs (AMD EPYC)", "notes_on_the_results": {"notes": ["Its formation energy is from hcp Co (space group P6_3/mmc, antiferromagnetic in the lowest state that our search found in r²SCAN0, unlike the real metal), graphite (space group P6_3/mmc) and O₂ molecules."]}}, {"method": "r²SCANh", "program": "our DFT code", "values": {"formation energy": -1.529}, "volume_above_measured_percent": -1.5, "magnetic_order": "antiferromagnetic", "vCPU_hours": 1.1, "longest_run": "Our DFT code, r²SCANh single point (10 atoms, 4×4×4 k-mesh, spin-polarised): 70 s on 16 vCPUs (AMD EPYC)"}], "the RPA": [{"method": "RPA", "program": "VASP 6.6.1", "structure_from": "r²SCAN+U", "magnetic_order_of_its_ground_state": "antiferromagnetic", "qualified_as": {"formation energy": "from ferromagnetic hcp Co and O₂ molecules"}, "uncertainty_of_the_calculation": {"formation energy": 0.04, "cohesive energy": 0.13}, "notes": ["In our tests on six magnetic compounds with O, S or F and no f element, VASP's RPA missed the measured formation enthalpies by 0.05 eV per atom on average (r²SCAN by 0.08), and bound one of them markedly too weakly.", "The RPA's orbitals, r²SCAN's and not PBEsol's, were chosen here partly because they matched measured energies and volumes slightly better, in tests that may have included this crystal."], "values": {"formation energy": -1.4, "cohesive energy": 5.14}}]}, "without_a_value": [{"methods": ["AM05 in VASP"], "why": "It ran, and gave no value of this that we count. Its report says: Elemental C couldn't be calculated in AM05, so there is no formation energy."}, {"methods": ["SCAN in VASP"], "why": "Our set-up doesn't run it."}, {"methods": ["r²SCAN-L in VASP"], "why": "Our set-up doesn't run it."}, {"methods": ["OFR2 in VASP"], "why": "Our set-up doesn't run it."}, {"methods": ["AFQMC on cohesion"], "why": "Our set-up doesn't run it: As it's set up here, AFQMC walks closed shells at one k-point, so it takes only an insulator without moments, and this crystal isn't one."}, {"methods": ["diffusion Monte Carlo on cohesion"], "why": "Our set-up doesn't run it: As it's set up here, diffusion Monte Carlo takes only an insulator without moments, and this crystal isn't one."}], "notes_on_the_results": {"notes_on_several_methods": [{"methods": ["PBE+D3", "revPBE+D3", "r²SCAN+D3", "HSE06+D3"], "note": "D3's coefficients change steeply with this crystal's size, which may have given it a false cell, energy, modulus or magnetic order."}]}}